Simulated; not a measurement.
{"formula": "Ta3ReRu", "space_group": "P4/mmm", "property": "Bader charges", "method": {"name": "r²SCAN, with Bader's analysis of the density", "program": "our DFT code", "known_error": "In our tests on over 100 crystals, our DFT code's and VASP's mean charges of an element differed by 0.01 e in the median, and by about 0.3 e at most, in perchlorates, where our DFT code's match a calculation with all the electrons."}, "notes": ["Sites are numbered by element in the order of the structure's list, and are given only where an element's atoms differ by 0.05 e or more.", "A Bader charge is not an oxidation state: in a salt it's usually smaller, and in an alloy it also counts how the atoms share the space.", "Our own script averages the atoms' charges, and gives any maximum of the density on a bond between two like atoms of a non-metal or metalloid to those atoms.", "Electrons between the atoms, as in an electride, count as an atom's unless the density has a maximum there.", "The values leave out spin–orbit coupling.", "The remaining notes are on the crystal's structure and ground state.", "The magnetic orders were compared without spin–orbit coupling, which is strong on Ru, and can change which is lowest."], "caution": "The crystal's structure or ground state is in some doubt; see the notes after the results.", "values": {"mean_charges_e": {"Ta": 0.82, "Re": -1.26, "Ru": -1.2}, "charges_of_unlike_sites_e": {"Ta1": 1.21, "Ta2": 0.09, "Ta3": 1.21, "Ta4": 0.6}, "mean_basin_volumes_Å3": {"Ta": 14.6, "Re": 19.7, "Ru": 18.3}}, "structure": {"cell": {"a": 3.191, "c": 16.071}, "sites": [["Ta", "1a", 0, 0, 0], ["Ta", "1d", 0.5, 0.5, 0.5], ["Ta", "2g", 0, 0, 0.196], ["Ta", "2g", 0, 0, 0.3925], ["Re", "2h", 0.5, 0.5, 0.292], ["Ru", "2h", 0.5, 0.5, 0.0963]], "relaxed_in": "r²SCAN", "starting_structure": "a calculated one, made by putting other elements into a structure from the Materials Project or the Crystallography Open Database and relaxing it with the learned potential PET-OMat"}, "ground_state": {"method": "r²SCAN", "program": "our DFT code", "energy_above_hull_meV_per_atom": 56, "magnetic_order": "ferromagnetic", "kind_of_order_is_decided_in_this_method": false}, "notes_on_the_results": {"notes": ["The remaining notes are on the crystal's structure and ground state.", "The magnetic order is undecided, since the lowest states are too close to rank with confidence. DFT often gives a metal weak moments that the real one lacks, so this one's may not be real."]}, "run_times": {"this_property": ["Our DFT code, r²SCAN single point with Bader charges (10 atoms, 512 k-points, spin-polarised): 2.0 min on 4 vCPUs (Intel Xeon)."]}}